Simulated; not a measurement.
{"film": "amorphous In–Zn oxide (In:Zn = 1:3)", "defect": "one added H", "method": "Plane-wave PAW DFT in VASP 6.6.1, with the potentials In_d, Ga_d_GW, Zn, O and H, at 450 eV, in a periodic amorphous cell of about 72 metal atoms, made self-consistent at the one k-point (¼, ¼, ¼). Each run begins with a rough one in PBEsol, which in a charged cell gives a BRMIX warning, as it starts from neutral atoms. Every run is a single point at a structure that r²SCAN relaxed in our DFT code, in a cell that a learned potential had quenched. A defect's structure is a minimum from a search about one site. It needn't be the lowest there, nor its charge the stable one. The cell has one defect for about 100 O, and a uniform background cancels any charge. Its O are matched to the perfect film's by the least movement, which also names any vacant site, and a distance from the defect is from the nearest of that site and its H. r²SCAN and LAK are meta-GGAs, and HSE06 is a screened hybrid. A shift is a core electron's binding energy, as XPS sees it, less its element's mean in the perfect cell. An initial-state shift has no hole, and is that of the depth of r²SCAN's 1s level, for the metals too. A shift with the hole comes from the cost in total energy of taking an electron from one atom's O 1s, In 3d, Ga 2p or Zn 2p shell and out of the cell, while the valence electrons relax, without spin, and the atoms and the other core electrons are held. That cost less the 1s level's depth is set against its mean over eight O, or two atoms of that metal, drawn at random from the perfect cell, and the difference is added to the initial-state shift. A defect's cell is aligned with the perfect one on the levels of the half of the atoms that lie furthest from the defect. The atoms described are any hydroxyl's O, the nearest metal to any H on metal and, where electrons are trapped, the nearby metal or pair of metals whose spheres gain most s electrons in r²SCAN. Beside an H, those must also match the metals that hold the electrons in our DFT code. If that leaves no O or no metal, the most changed one is added, which is that within 4 Å whose 1s level the defect moves most, up or down. In, Ga and Zn count as bonded to O within 2.65, 2.35 and 2.5 Å, and to H within 2.45, 2.2 and 2.25, and H to O within 1.3.", "film's_making": "The film is modelled by 7 cubic, periodic and stoichiometric cells of 153 atoms, with no surface and no hydrogen of their own. A learned potential cooled each from a melt, at 30 K/ps from 1,900 to 700 K, at no pressure. Most compositions were cooled more slowly, but those like this one then tend to crystallise. 3 more of this film's cells were dropped for beginning to crystallise. r²SCAN relaxed the cells to zero pressure, though a cube keeps a shear stress of about 1 GPa, and aged them: it put a vacancy (neutral, and +2) or a proton at each O, or a hydride beside each metal atom, relaxed, undid that and relaxed again, and kept any form that was over 0.04 eV lower with no O–O or metal–metal bond. A wider search can still find lower ones. A sputtered or ALD film isn't made so, and its structure may differ.", "known_errors": "An initial-state shift can have the wrong sign beside a defect: in our first 450 or so defects, r²SCAN's hole added 0.4 to 1.0 eV at a hydroxyl, and took 0.3 to 1.0 eV from a metal with trapped electrons, 0.2 ± 0.1 from a hydride's metal and 0.1 ± 0.2 from an O beside a vacancy. Beside a charged defect that was alone, with no free carriers, the shifts would be roughly 0.2 eV higher for each positive charge and lower for each negative one, which can be 100% of them, and that isn't added. The few drawn atoms leave the zero of the shifts with a hole unsure by about 0.04 eV, or 8% of a shift of 0.5 eV. In five defects' cells, a cutoff of 600 eV or four k-points moved r²SCAN's shifts by at most 0.01 eV, or 2% of their mean size. Between gases, such shifts were within about 5% of those of PySCF with all electrons, though each metal had only two or three gases. No larger cell was tried, and no second code has repeated a film.", "lab_check": "Against hydroxyls' measured O 1s shifts in eight crystalline hydroxides and oxyhydroxides, r²SCAN's were 14% (0.16 eV) off on average, mostly too small, which passes our bar of 25%. LAK's and HSE06's were 12% off. In amorphous InGaZnO₄, ZnGa₂O₄ and ZnAl₂O₄, seven separations of O 1s from a metal's line, less the same in that metal's own oxide, were 92% (0.23 eV) off in r²SCAN, which misses that bar, though the sources themselves scatter by 0.1 to 0.3 eV. The shifts of metal–metal bonds in GaSe and InSe had the right sign and were 33% too small, but are too few for a test. No shift at a vacancy or a hydride was checked.", "series": "XPS shifts: added H atoms in amorphous In–Zn oxide (In:Zn = 1:3)", "cell": {"name": "cell 3, site 102", "atoms_with_no_defect": "In18 Zn54 O81", "side_Å": 12.39, "film's_density_g/cm³": 6.03}, "charge": "−1", "hydrogen_is": "a hydroxyl", "atoms_within_4_Å_of_the_defect_or_described_below,_by_their_numbers_in_this_cell,_xyz_in_Å": "H 153: 0.00 0.00 0.00; O 130: -0.38 -0.89 0.21; O 116: 0.76 1.42 -0.85; Zn 53: 0.64 0.38 -2.49; O 103: 1.72 0.76 1.91; In 0: -2.27 -1.08 -1.03; In 17: 0.67 -2.56 -0.88; O 83: -1.28 -0.03 -2.56; Zn 47: 2.41 1.63 0.16; Zn 54: 2.15 -1.09 1.70; In 13: 0.03 2.07 2.19; In 8: -1.63 -1.41 2.13; O 123: -1.63 0.72 2.50; O 87: 1.63 -1.38 -2.35; Zn 58: -0.07 3.13 -1.14; O 102: 1.86 -2.77 0.87; O 75: -1.35 -3.09 -1.26; O 88: -3.44 0.65 -0.89; O 79: -3.19 -1.61 0.75; O 72: -0.45 3.58 0.78; Zn 25: -2.55 1.65 -2.39; O 94: 3.78 0.74 -1.03", "about_this_form": ["In r²SCAN this form's highest filled level lies over the conduction edge or within 0.3 eV of it, so in a larger cell the band may take its electrons.", "Its H is bonded as at charge +1, and metals nearby trap the two further electrons. Except in Ga-rich films with no In, such forms nearly always lie over their site's form at +1 in HSE06, even with the Fermi level at the conduction edge."], "atoms": [{"line": "O 1s of atom 130", "is": "a hydroxyl's O", "neighbours_(and_how_many_O_each_metal_has)": "In at 2.25 Å (5 O), In at 2.27 Å (6 O), In at 2.34 Å (6 O); H at 0.994 Å", "from_the_defect_Å": 0.99, "in_the_perfect_film": "In at 2.18 Å (5 O), In at 2.23 Å (6 O), In at 2.24 Å (6 O), In at 2.25 Å (5 O)", "moved_from_there_Å": 0.18, "initial-state_shift_in_r²SCAN_eV": 0.75, "of_which_the_change_from_the_perfect_film_eV": 0.66, "shift_with_the_hole_eV": {"r²SCAN": 1.24, "LAK": 1.39, "HSE06": 1.26}}, {"line": "In 3d of atom 13", "is": "a metal with a share of the trapped electrons", "neighbours": "O at 2.12, 2.15 and 2.16 Å; nearest metal Zn at 3.12 Å", "from_the_defect_Å": 3.01, "in_the_perfect_film": "O at 2.10, 2.12, 2.16, 2.18 and 2.18 Å; nearest metal Zn at 2.93 Å", "moved_from_there_Å": 1.49, "s_electrons_gained_in_r²SCAN": 0.19, "initial-state_shift_in_r²SCAN_eV": 0.64, "of_which_the_change_from_the_perfect_film_eV": 0.38, "shift_with_the_hole_eV": {"r²SCAN": -0.67, "LAK": -0.75, "HSE06": -0.93}}], "other_atoms_within_4_Å": {"columns": "the atom (and its neighbours), its distance from the defect in Å, its initial-state shift in r²SCAN, and the change in that from the perfect film, in eV", "rows": ["O 116 (Zn3, was InZn3) 1.82 -0.48 -0.59", "Zn 53 (4 O) 2.60 -0.28 -0.12", "O 103 (In2Zn2) 2.68 0.30 -0.06", "In 0 (6 O) 2.72 -0.30 0.09", "In 17 (5 O) 2.79 0.24 0.02", "O 83 (In2Zn2) 2.87 -0.11 -0.02", "Zn 47 (4 O) 2.91 -0.25 -0.26", "Zn 54 (4 O) 2.95 0.33 0.08", "In 8 (6 O) 3.02 -0.15 0.13", "O 123 (In2Zn2) 3.07 0.17 0.00", "O 87 (In2Zn2) 3.17 0.47 -0.01", "Zn 58 (4 O) 3.33 -0.24 -0.29", "O 102 (In2Zn2) 3.45 0.16 -0.05", "O 75 (In4) 3.60 0.12 0.09", "O 88 (InZn3) 3.61 -0.63 -0.10", "O 79 (In2Zn2) 3.65 -0.56 0.05", "O 72 (In2Zn2) 3.69 0.39 0.00", "Zn 25 (4 O) 3.87 -0.21 -0.01", "O 94 (InZn3) 3.98 0.47 -0.08"]}, "initial-state_shifts_in_r²SCAN_of_the_cell's_80_O_other_than_a_hydroxyl's": {"mean_change_from_the_perfect_film_of_the_11_within_4_Å_eV": -0.07, "greatest_eV": {"here": 0.61, "at_the_same_sites_in_the_perfect_film": 0.59}, "number_over_+0.8_eV": {"here": 0, "at_the_same_sites_in_the_perfect_film": 0}}, "rough_addition_to_the_shifts_beside_the_defect_if_it_were_alone,_with_no_background_or_free_carriers,_as_a_point_charge_in_the_film's_calculated_static_permittivity_eV": -0.2, "mean_seconds_for_one_hole_on_16_vCPUs,_with_the_last_two_starting_from_r²SCAN's_orbitals": {"the start in PBEsol": 214, "r²SCAN": 448, "LAK": 590, "HSE06": 2478}, "run_times": ["r²SCAN ground state, with core levels and field gradients, in VASP, 2 runs (153 to 154 atoms): 362 to 482 s each on 16 vCPUs (AMD EPYC).", "single points with a core hole in r²SCAN, then LAK, then HSE06, in VASP, 2 runs (154 atoms): 3,274 to 4,190 s each on 16 vCPUs (Intel Xeon).", "LAK ground state, with core levels and field gradients, in VASP (154 atoms): 495 s on 16 vCPUs (AMD EPYC).", "HSE06 ground state, with core levels and field gradients, in VASP (154 atoms): 3,115 s on 16 vCPUs (Intel Xeon)."]}